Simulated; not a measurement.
{"formula": "Ni5RhPt6", "space_group": "Immm", "property": "plasma frequency and Fermi velocity", "method": {"name": "r²SCAN", "program": "The DFT code and BoltzTraP2 26.3.1", "known_error": "In our tests on 28 metals, its plasma frequencies missed the measured ones by 13% in the median and were mostly too high, most of all in the magnets Fe and FeSn, at 1.7 and 2.6 times the measured."}, "notes": ["BoltzTraP2 interpolated the bands from 12423 irreducible k-points. The sums over the Fermi surface are at 300 K, without spin–orbit coupling. The plasma frequency is Drude's, unscreened. All electrons are taken to have one mean free path λ, which isn't calculated. Correlations that make electrons heavier are left out.", "These are the figures of the magnetic order that is given, and can change much with that order.", "The remaining notes are on the crystal's structure and ground state.", "The magnetic orders were compared without spin–orbit coupling, which is strong on Rh, and can change which is lowest.", "r²SCAN can give a metal moments that are too large, or that the real one lacks, and can choose the wrong order."], "values": {"plasma_frequency_eV": 5.29, "rms_fermi_velocity_1e5_m_per_s": 4.12, "resistivity_times_mean_free_path_1e-16_ohm_m2": 8.41, "lowest_plasma_frequency_eV": 5.08, "highest_plasma_frequency_eV": 5.65, "resistivity_times_mean_free_path_along_best_axis_1e-16_ohm_m2": 7.53, "resistivity_times_mean_free_path_along_worst_axis_1e-16_ohm_m2": 9.55, "spin_polarisation_of_current_percent": 14}, "structure": {"cell": {"a": 3.828, "b": 7.315, "c": 11.48}, "sites": [["Ni", "2a", 0, 0, 0], ["Ni", "4i", 0, 0, 0.3385], ["Ni", "4j", 0.5, 0, 0.1711], ["Rh", "2d", 0.5, 0, 0.5], ["Pt", "4h", 0, 0.2624, 0.5], ["Pt", "8l", 0, 0.2428, 0.168]], "relaxed_in": "r²SCAN", "starting_structure": "a calculated one from the Alexandria database"}, "ground_state": {"method": "r²SCAN", "program": "dft", "energy_above_hull_meV_per_atom": 8, "magnetic_order": "ferromagnetic"}, "notes_on_the_results": {"notes": ["The plasma frequency is 5.65 eV along a, 5.11 along b and 5.08 along c, with a root mean square of 5.29.", "The resistivity times λ is 7.53 × 10⁻¹⁶ Ω m² along a, 8.38 along b and 9.55 along c, with a harmonic mean of 8.41.", "The mean plasma frequency is 4.00 eV for the majority spin and 3.46 eV for the minority spin, which add in squares. In these sums the two spins have 0.21 and 0.63 states per eV and atom, with root-mean-square velocities of 6.22 and 3.12 × 10⁵ m/s. With one relaxation time, the current's spin polarisation is 14%, in favour of the majority spin."]}, "run_times": {"this_property": ["r²SCAN single point with band energies, 63 runs (12 atoms, 540 k-points, spin-polarised): from 25 s (bands at 78 k-points) to 66 s (bands at 327 k-points) on 16 vCPUs (AMD EPYC), summing to 52 min.", "BoltzTraP2, band interpolation and Boltzmann transport, 4 runs (12 atoms, 21 bands): from 11 s (78 irreducible k-points) to 26 s (1,513 irreducible k-points) on 4 vCPUs (AMD EPYC), summing to 69 s.", "BoltzTraP2, band interpolation and Boltzmann transport, 2 runs (12 atoms, 22 bands): 85 s (4,246 irreducible k-points) and 10 min (12,423 irreducible k-points) on 32 vCPUs.", "Together these used 20 vCPU-hours."]}}